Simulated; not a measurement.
{"formula": "Sc2CoGaC", "space_group": "P4/mmm", "property": "relaxed structure and formation energy", "method": {"name": "r²SCAN", "program": "dft", "known_error": "On magnetic metals in our tests, it missed measured formation enthalpies by 0.08 eV per atom and volumes by 2% on average. Its competing phases and elements may have used any of our builds. Put on one zero, their energies agreed within 0.13 meV per atom in nine of ten, but about one magnetic run in fifty ended in another state."}, "notes": ["A learned potential took the relaxation's first steps, and DFT finished it. No distortion of lower symmetry was looked for, except any that an order of spins or orbitals brings, so the crystal may be unstable against one.", "The hull is built from a list of measured and predicted phases of these elements, in the same method. Most of those were relaxed by a learned potential and then loosely by DFT, which in a few left the potential's cell as it was.", "In our tests the cohesive energies of 22 transition metals missed by 0.4 eV per atom on average, and a compound carries its elements' errors in proportion.", "The states at the Fermi level are averaged over about 0.1 eV.", "Our list of phases has no other structure of this formula, so none was compared.", "r²SCAN puts the magnetic metals Cr, Fe and Co too low in energy beside many of their compounds, so one that has been made can seem unstable, most of all where that element is among its competing phases. In our tests, the formation energies of CoSb, Co₂P, Zr₂Co, HfCo₂, FeGe, FeSi and Cr₃Si lay about 0.1 to 0.2 eV per atom above measured ones, but those of Pt's alloys with Cr or Fe (CrPt₃, FePt, FePt₃ and Fe₃Pt) lay about as far below.", "r²SCAN can give a metal moments that are too large, or that the real one lacks, and can choose the wrong order."], "structure": {"cell": {"a": 4.509, "c": 3.738}, "sites": [["Sc", "2e", 0, 0.5, 0.5], ["Co", "1a", 0, 0, 0], ["Ga", "1c", 0.5, 0.5, 0], ["C", "1b", 0, 0, 0.5]], "relaxed_in": "r²SCAN", "before_relaxation": {"source": "a calculated one from the Alexandria database", "space_group": "P4/mmm", "cell": {"a": 4.547, "c": 3.676}, "sites": [["Sc", "2e", 0, 0.5, 0.5], ["Co", "1a", 0, 0, 0], ["Ga", "1c", 0.5, 0.5, 0], ["C", "1b", 0, 0, 0.5]]}}, "values": {"formation_energy_eV_per_atom": -0.526, "energy_above_hull_meV_per_atom": 55, "cohesive_energy_eV_per_atom": 5.17, "band_gap_eV": 0.0, "states_at_fermi_level_per_eV_per_atom": 0.49, "unenhanced_sommerfeld_coefficient_mJ_per_K2_per_mol_of_atoms": 1.16, "density_g_per_cm3": 5.04, "volume_Å3_per_atom": 15.2, "magnetic_order": "antiferromagnetic", "kind_of_order_is_decided_in_this_method": true, "net_moment_μB_per_formula_unit": 0.0, "dimensions_of_bonding": 3, "is_polar": false, "nearest_neighbours_Å": {"Co–C": 1.87, "Sc–C": 2.25, "Sc–Ga": 2.93}, "neighbours": {"Sc": "2 C at 2.25 Å (180° apart), 4 Co at 2.93 Å, 4 Ga at 2.93 Å and 4 Sc at 3.19 Å", "Co": "2 C at 1.87 Å (180° apart), 8 Sc at 2.93 Å and 4 Ga at 3.19 Å", "Ga": "8 Sc at 2.93 Å and 4 Co at 3.19 Å [cuboctahedron]", "C": "2 Co at 1.87 Å (180° apart) and 4 Sc at 2.25 Å [CCo₂Sc₄ octahedron]"}, "shortest_distances_of_other_pairs_Å": {"Co–Co": 3.74, "Ga–Ga": 3.74}, "lowest_mixture_of_other_formulas": [{"formula": "Sc3GaC", "space_group": "Pm-3m", "share_of_atoms": 0.394, "formation_energy_eV_per_atom": -0.786, "structure_is_from": "the Materials Project"}, {"formula": "Sc3CoC4", "space_group": "Immm", "share_of_atoms": 0.242, "formation_energy_eV_per_atom": -0.535, "structure_is_from": "the Materials Project"}, {"formula": "Sc3CoGa5", "space_group": "P-62m", "share_of_atoms": 0.218, "formation_energy_eV_per_atom": -0.651, "structure_is_by_analogy": true}, {"formula": "Co", "share_of_atoms": 0.145}], "energy_above_that_mixture_meV_per_atom": 55}, "notes_on_the_results": {"notes": ["The formation energy is relative to hcp Sc (ferromagnetic in r²SCAN, unlike the real metal; the moments lower that metal by about 40 meV per Sc atom), ferromagnetic fcc Co (lower in r²SCAN than its usual form), α-Ga and graphite."]}, "run_times": {"relaxation_and_ground_state": ["The learned potential PET-OMat, first guess at the structure, which DFT may not use (5 atoms): 10 s on 4 vCPUs (AMD EPYC).", "r²SCAN single point, 10 runs: from 7 s (5 atoms, 175 k-points, spin-polarised) to 23 s (10 atoms, 288 k-points, spin-polarised, light settings) on 4 vCPUs (AMD EPYC), summing to 2.5 min.", "r²SCAN single point, 3 runs (spin-polarised): from 13 s (20 atoms, 144 k-points, light settings) to 15 s (10 atoms, 576 k-points) on 16 vCPUs (AMD EPYC), summing to 43 s.", "r²SCAN relaxation (5 atoms, 448 k-points, spin-polarised, 5 steps): 18 s on 4 vCPUs (AMD EPYC).", "r²SCAN relaxation, 2 runs (10 atoms, spin-polarised): 14 s (256 k-points, 4 steps) and 20 s (252 k-points, 6 steps) on 16 vCPUs (AMD EPYC).", "r²SCAN single point with band energies (10 atoms, 576 k-points, bands at 282 k-points, spin-polarised): 25 s on 16 vCPUs (AMD EPYC).", "Together these used 39 vCPU-minutes."]}}